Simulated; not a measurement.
{"material": "amorphous Ta₈₄La₁₆ oxide", "nominal_atomic_percent": {"La": 4.79, "O": 70.06, "Ta": 25.15}, "how_its_cells_were_made": "The learned potential PET-MAD-S 1.6 cooled 6 melts of about 100 atoms (starting temperature 4100 to 4500 K) at 90 to 98 K/ps, with its pressure corrected to DFT's, to 45% of their starting temperature, and then to 300 K in a few ps. VASP, in r²SCAN+rVV10 without spin, then relaxed each glass's atoms and volume at 0 K. Springs kept the hot anions from pairing. So fast a quench leaves more disorder than a real glass has, and the composition may really crystallise or unmix.", "cell": "Number 5 of 6. One cell's values scatter about the glass's.", "atoms_in_the_cell": {"La": 5, "O": 70, "Ta": 25}, "structure": {"method": "A learned potential's quench, last relaxed in r²SCAN+rVV10 by our DFT code.", "cubic_cell_side_angstrom": 11.203, "positions_angstrom": {"La": [[5.43, 11.01, 3.74], [5.76, 6.11, 2.34], [7.86, 2.54, 6.1], [3.32, 2.71, 2.22], [8.43, 0.76, 10.41]], "O": [[1.22, 0.56, 9.53], [4.15, 7.71, 2.3], [9.71, 3.98, 4.65], [5.9, 9.5, 8.7], [5.66, 7.89, 10.7], [9.97, 7.69, 7.53], [1.57, 0.29, 6.01], [5.74, 9.54, 5.94], [0.73, 3.87, 9.54], [0.27, 0.08, 3.55], [3.29, 3.28, 4.66], [7.27, 9.95, 2.8], [10.33, 7.47, 10.86], [8.19, 7.84, 9.32], [2.91, 0.82, 3.87], [10.42, 2.22, 10.52], [3.75, 10.8, 9.86], [3.56, 9.64, 4.65], [10.74, 5.09, 0.8], [5.25, 1.24, 8.61], [9.62, 1.25, 5.31], [4.23, 10.02, 1.3], [4.6, 0.92, 5.95], [6.57, 5.61, 9.02], [1.45, 6.35, 9.69], [6.98, 1.86, 4.0], [3.1, 8.55, 10.66], [8.12, 2.91, 9.09], [0.99, 8.83, 5.2], [7.44, 7.14, 3.81], [1.03, 5.54, 7.01], [3.35, 7.2, 5.06], [1.79, 6.83, 1.2], [7.22, 0.43, 6.97], [1.06, 9.88, 0.23], [9.2, 5.0, 10.03], [7.54, 5.17, 5.86], [5.26, 5.25, 4.69], [0.79, 2.68, 5.92], [3.03, 2.48, 7.47], [1.24, 1.22, 1.11], [1.91, 3.78, 0.63], [5.37, 3.89, 1.9], [7.68, 2.74, 0.6], [3.44, 5.2, 2.78], [6.51, 10.85, 11.08], [10.19, 9.18, 2.2], [5.74, 3.6, 7.31], [0.82, 8.93, 8.78], [10.48, 10.2, 6.71], [3.59, 10.01, 7.34], [3.61, 4.72, 9.12], [7.59, 4.39, 3.14], [9.48, 6.3, 2.54], [10.17, 1.74, 7.99], [9.73, 0.38, 1.13], [3.09, 2.22, 10.25], [5.57, 3.4, 10.29], [9.6, 10.14, 9.58], [5.33, 1.42, 2.06], [9.99, 4.22, 7.29], [5.65, 7.19, 7.14], [1.28, 5.03, 4.43], [10.17, 6.45, 5.22], [7.41, 5.43, 0.51], [9.16, 8.93, 4.7], [1.77, 9.51, 2.59], [3.2, 7.54, 7.78], [8.04, 7.81, 1.14], [3.7, 5.17, 6.61]], "Ta": [[8.64, 5.59, 4.21], [2.82, 8.48, 1.38], [0.03, 4.44, 5.72], [2.91, 1.8, 5.73], [5.71, 5.29, 6.53], [1.83, 10.37, 4.34], [4.11, 8.58, 6.27], [5.05, 9.83, 10.81], [7.22, 4.19, 10.23], [10.17, 8.48, 9.25], [10.47, 8.4, 5.84], [2.49, 5.89, 8.12], [10.86, 0.85, 6.51], [1.98, 10.01, 9.79], [1.15, 2.11, 10.68], [5.55, 11.02, 7.39], [11.18, 10.74, 1.75], [8.46, 8.61, 2.85], [3.17, 5.38, 4.58], [10.09, 3.57, 9.04], [6.44, 7.59, 9.02], [9.16, 6.29, 0.64], [4.25, 2.86, 8.95], [6.75, 2.72, 2.28], [1.19, 5.43, 0.11]]}}, "density": {"method": "The volume that VASP's r²SCAN+rVV10 gave after the learned potential's quench.", "known_error": "It was 4% from the measured density (root mean square) in 45 oxide glasses and dense films.", "g_per_cm3": 7.49}, "thermal_conductivity": {"method": "Calculated by the harmonic theory of Allen and Feldman, in r²SCAN+rVV10 without spin, by our plane-wave PAW DFT code. That relaxed the cell's atoms again at its volume, to 0.003 eV/Å, and found its force constants by perturbation theory, at 500 eV and Γ. They were interpolated to 4×4×4 wavevectors, with the long-ranged forces of the Born charges. A mode's diffusivity sums its couplings to the others by the heat flux, and we gave that sum's delta function a Gaussian's standard deviation of 1.1 meV, which is four spacings of the lower half of the modes. The modes have Bose–Einstein statistics, and the structure is frozen at every temperature. Anharmonicity, the long free paths of sound waves, any electrons' heat and a film's interfaces are left out.", "known_error": "It usually reads low, and it failed its check on films. For about 55 bulk oxide glasses at room temperature, it gave a median 0.8 of the measured value, and 0.65 to 1.1 for eight in ten. About a quarter of those were measured as diffusivities, which we multiplied by our own heat capacities. For 19 oxide and nitride films the median was 0.8 too, but that range was 0.5 to 1.6, and it predicted the changes between one laboratory's films no better than assuming none. In–Zn and In–Ga–Zn oxides read 0.45 to 0.75, and no oxide of Hf or Zr could be checked. Other temperatures are nearly unchecked, and the cold values can be much lower still, as Si₃N₄'s was at 100 K.", "cautions": ["Some of these results are doubtful; see the notes after them."], "at_300_k_w_per_m_k": 0.639, "along_x_y_and_z_at_300_k_w_per_m_k": [0.633, 0.714, 0.57], "by_temperature_w_per_m_k": {"100 K": 0.354, "150 K": 0.463, "200 K": 0.541, "250 K": 0.597, "300 K": 0.639, "400 K": 0.693, "500 K": 0.725, "600 K": 0.744}, "notes_on_the_results": {"cautions": ["In this cell, some interpolated modes away from Γ are imaginary, and are left out."]}}, "dielectric_response": {"method": "Perturbation theory in r²SCAN+rVV10 by our DFT code, on a shifted 2×2×2 mesh, with the ions' part from the harmonic modes at Γ. One soft mode can dominate that part in a cell.", "known_error": "These weren't themselves checked against measurements. In 356 oxide cells both constants were a median 2% above those of a method in VASP, whose static constant erred by about 25% against measured oxides. That one was 1.6 to 1.8 times too high for five of nine films with much La or Zr, and only 0.4 to 0.6 of the four highest measured constants, those of Nb₂O₅, SrTa₂O₆, LaLuO₃ and a bismuth borate.", "electronic_dielectric_constant": 4.23, "static_dielectric_constant": 24.2, "mean_born_charges_e": {"La": 4.51, "O": -2.46, "Ta": 6.0}}, "run_times": ["r²SCAN+rVV10 relaxation, perturbation theory with a field and Allen–Feldman sums in our DFT code (100 atoms): 613 s on 16 vCPUs (AMD EPYC)."]}